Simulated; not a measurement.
{"formula": "La4Ti3O12", "space_group": "R-3", "property": "surface energy and band edges", "of": {"face": "(0 0 0 1)", "termination": "La, with 3 O at 0.31 Å beneath it as cut"}, "method": {"name": "r²SCAN on a slab, with HSE06 for the band edges that are marked so", "program": "dft", "known_error": "In our tests on ten faces, ionisation energies were on average 0.4 eV off in HSE06 and 0.8 in r²SCAN, and up to 1.1 and 1.7 too low (MgO), and seven faces' affinities 0.3 and 0.4 eV off on average, and up to 0.9 and 1.2; the surface energy is untested."}, "notes": ["The cut breaks 22.4 La–O (2.59 Å) bonds per nm², for the two new faces together.", "The slab is bare and stoichiometric. A learned potential (PET-OMat) chose its cut and starting positions, from which r²SCAN relaxed it, with its middle held. A reconstruction may have been missed.", "The remaining notes are on the crystal's structure and ground state.", "In a wide-gap oxide of Ti, V, Nb, Ta, Mo or W, the gap in r²SCAN is typically 0 to 15% below the measured edge of absorption, by our tests."], "structure": {"cell": {"a": 5.562, "c": 26.213}, "sites": [["La", "6c", 0, 0, 0.134], ["La", "6c", 0, 0, 0.2877], ["Ti", "3a", 0, 0, 0], ["Ti", "6c", 0, 0, 0.4245], ["O", "18f", -0.0011, 0.4408, 0.2921], ["O", "18f", 0.0056, 0.5697, 0.8778]], "relaxed_in": "r²SCAN", "starting_structure": "a measured one from the Crystallography Open Database", "slab": {"atoms": 57, "thickness_A": 26.2, "surface_cell": {"a": 5.56, "b": 5.56, "gamma": 120.0}}}, "values": {"surface_energy_J_per_m2": 0.92, "ionisation_energy_eV": 5.48, "electron_affinity_eV": 2.04, "ionisation_energy_hse06_eV": 6.18, "electron_affinity_hse06_eV": 1.61, "gap_at_face_eV": 3.44, "tensile_surface_stress_averaged_over_directions_N_per_m": -0.7, "outer_atoms_move_out_from_slab_middle_A": {"La": -0.25}}, "ground_state": {"method": "r²SCAN", "program": "dft", "energy_above_hull_meV_per_atom": 9, "magnetic_order": "none"}, "run_times": {"this_property": ["The learned potential PET-OMat, first guess at the structure, which DFT may not use (19 atoms): 10 s on 4 vCPUs (AMD EPYC).", "The learned potential PET-OMat, screening and relaxations of candidate slabs, 4 runs: from 3.2 min (at most 128 atoms, 1 face) to 6.3 min (at most 128 atoms, 13 faces) on 16 vCPUs, summing to 17 min.", "r²SCAN relaxation in a fixed cell, 8 runs (cell with vacuum): from 25 s (38 atoms, 9 k-points, 6 steps) to 38 min (190 atoms, 4 k-points, 8 steps) on 16 vCPUs, summing to 93 min.", "r²SCAN single point, 5 runs: from 7 s (19 atoms, 48 k-points) to 15 s (38 atoms, 16 k-points, cell with vacuum) on 4 vCPUs (AMD EPYC), summing to 54 s.", "r²SCAN single point, 11 runs: from 11 s (38 atoms, 36 k-points) to 9.4 min (190 atoms, 6 k-points, cell with vacuum) on 16 vCPUs (AMD EPYC), summing to 24 min.", "r²SCAN single point with band energies, 4 runs (cell with vacuum): from 24 s (57 atoms, 16 k-points, bands at 14 k-points) to 21 min (190 atoms, 6 k-points, bands at 14 k-points) on 16 vCPUs, summing to 40 min.", "r²SCAN single point with band energies, 2 runs (19 atoms, bands at 1 k-point): 3 s (25 k-points) and 4 s (32 k-points) on 4 vCPUs (AMD EPYC).", "HSE06 single point with band energies (19 atoms, 25 k-points, bands at 1 k-point): 41 s on 16 vCPUs (AMD EPYC).", "HSE06 single point, 3 runs (cell with vacuum): from 3.4 min (38 atoms, 9 k-points) to 55 min (57 atoms, 6 k-points) on 16 vCPUs (AMD EPYC), summing to 80 min.", "Together these used 68 vCPU-hours.", "These runs were for 4 cuts of its faces together."]}}